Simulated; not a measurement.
{"material": "amorphous SiO₂/largely crystalline HfO₂ with an oxide layer of 75% Zr and 25% Hg", "family": "dipole layers between amorphous silica and largely crystalline hafnia", "design": {"dopant": "Zr", "codopant": "Hg", "share": 25}, "added_cations_1e14_per_cm2": {"Hg": 1.81, "Zr": 5.44}, "method": "Learned potentials made this structure. NEP89 quenched the two films, and PET-MAD relaxed them, and then, with every mass set to 25 u, melted the middle of the stack at 5000 K, held it at 3200 K for 4.5 ps, cooled it to 1400 K in 9 ps and then to 100 K, and relaxed it. r²SCAN at 500 eV (PAW, Γ point, dipole correction) then relaxed it for up to 12 steps, towards 0.12 eV/Å. Atoms tagged 0 stayed where the potentials put them, and those tagged 2 moved as one body. The undoped stacks' and crystalline oxides' values were calculated beforehand in the DFT code, with the same PAW files. A threshold shift is the vacuum step of a blank, which is the same stack with a layer of HfO₂, less this stack's.", "check_against_measurements": "This method missed its check: for six elements, differences between mean shifts were 0.32 V off, where 0.25 was allowed and predicting no change gives 0.44. That supports a large change's direction, and not its size. The other quantities are unchecked. No measured shift was compared for Hg. No measured shift was compared for Zr.", "limits": "There is no silicon channel, gate metal or fixed charge, and the layer was put at the interface by hand. The potentials have no explicit long-range electrostatics. PET-MAD's energies favour large dipoles more than r²SCAN's do, so it probably exaggerates differences between layers. The slab's free faces can set its gap. The melt's height is fixed by an assumed volume for each oxide, which the added thickness mostly repeats.", "note": "This is one small glass. Its step scatters from glass to glass by 0.6 to 1.2 V, depending on the layer, so only the mean of many is a prediction. A state's shares are as the DFT code divides it among the atoms, and another division would give other shares.", "zero_of_the_shifts": "The blank only adds HfO₂ to HfO₂, which should shift nothing, yet its vacuum step lies 0.26 ± 0.05 V from that of the stack with no layer, for an unknown cause. So the zero of these shifts is unsure by about that much, and those from the blank were mostly more negative than the measured ones.", "threshold_shift_of_all_cells_V": {"mean": -0.465, "standard_error": 0.078, "cells": 104, "mean_from_the_stack_with_no_layer": -0.166}, "r2SCAN": {"vacuum_step_hafnia_less_silica_eV": -0.38, "slab_gap_eV": 3.124, "highest_filled_state_shares": {"O": 0.91, "Si": 0.01, "Hf": 0.01, "Zr": 0.02, "Hg": 0.05}, "lowest_empty_state_shares": {"O": 0.49, "Si": 0.03, "Hf": 0.0, "Zr": 0.06, "Hg": 0.43}, "threshold_shift_V": -1.475, "largest_force_left_eV_per_angstrom": 0.028, "dopants": {"Hg": {"effective_coordination_number": 2.22, "oxygen_bond_angstrom": 2.036, "share_of_its_oxygens_on_Si": 0.4, "share_of_its_oxygens_on_Hf": 0.0}, "Zr": {"effective_coordination_number": 5.18, "oxygen_bond_angstrom": 2.067, "share_of_its_oxygens_on_Si": 0.28, "share_of_its_oxygens_on_Hf": 0.6}}, "Si_O_Si_bridges": 42, "oxygens_on_one_Si": 12, "O_O_bonds": 0}, "structure_from_the_learned_potentials": {"cell_angstrom": [10.5, 10.5, 29.0], "elements": "O O O O O O O O O O Si O O Si O Si O Si Si Si O O Si O Si Si O O O O O O O O O Si Si Si Si O O O O Si Si Si Si O O O O O O Si O Si Si Si O Si Si O O O Si O O O O O O O Hf O O Hf O O O Hf Hf O Hf O Hf Hf Hf Hf O Hf O O Hf O O O Hf Hf Hf O O O O O O O O O O O O Hf Hf O Hf Hf O O O Hf O O Hf O O O O O Hf O O O O O O Hf O O Hf O O O O Hf O Zr O Zr O Zr O O O O O O O O O O Hg Zr Zr Zr Hg O", "tags": "0000001010011001100101110011100000010111111100110101001010111010101111111112112222111122112121221122222111122212112212111111212121221221221122221111111111111111111111", "positions_angstrom": [[5.554, 1.892, 6.127], [6.562, 4.452, 5.619], [10.26, 9.547, 7.564], [0.335, 1.472, 8.683], [4.855, 10.169, 7.492], [3.696, 0.195, 5.151], [9.771, 3.04, 13.689], [0.95, 10.071, 5.238], [2.175, 6.715, 8.422], [6.982, 8.707, 7.592], [5.445, 3.518, 6.421], [4.696, 9.818, 12.309], [4.872, 1.518, 10.923], [2.313, 3.588, 6.055], [0.058, 5.784, 7.83], [3.52, 6.844, 9.295], [10.492, 5.531, 12.319], [0.138, 5.9, 6.216], [1.889, 1.726, 8.287], [4.318, 0.085, 13.713], [4.656, 7.613, 8.397], [0.139, 6.98, 10.218], [9.984, 6.818, 16.4], [8.002, 3.412, 9.36], [2.177, 0.62, 5.611], [10.296, 10.442, 8.893], [8.358, 6.863, 11.415], [3.256, 10.211, 10.041], [0.012, 10.496, 14.464], [8.821, 9.131, 5.534], [3.919, 3.954, 5.963], [5.776, 3.847, 8.011], [0.394, 7.495, 5.866], [2.238, 0.575, 7.219], [6.264, 9.827, 5.351], [4.696, 10.413, 10.784], [7.304, 8.705, 5.979], [4.281, 2.518, 12.074], [0.878, 6.043, 9.155], [1.909, 9.602, 12.218], [8.862, 0.578, 9.586], [6.528, 5.52, 10.135], [2.952, 7.749, 10.554], [2.808, 3.933, 10.004], [7.601, 5.665, 6.061], [6.919, 4.729, 8.815], [8.615, 2.143, 10.265], [3.068, 10.064, 14.641], [7.612, 5.646, 7.684], [3.802, 5.226, 9.674], [9.173, 5.46, 5.615], [10.296, 8.092, 12.728], [2.057, 3.175, 7.602], [10.387, 9.056, 6.022], [0.758, 9.6, 9.889], [5.102, 0.3, 6.007], [7.122, 5.854, 11.652], [5.566, 8.991, 8.357], [1.321, 4.634, 9.951], [2.138, 9.228, 10.698], [7.068, 3.081, 12.706], [7.103, 7.134, 5.524], [3.437, 9.631, 17.848], [1.957, 2.213, 5.188], [9.937, 6.911, 11.72], [1.336, 4.87, 5.705], [5.761, 9.602, 9.856], [7.747, 4.515, 12.348], [3.028, 3.541, 11.614], [7.607, 1.977, 11.578], [2.778, 2.331, 9.557], [10.063, 2.387, 11.07], [4.833, 2.979, 18.401], [6.403, 6.871, 18.269], [8.43, 6.962, 20.005], [1.342, 7.218, 22.317], [8.854, 2.352, 16.325], [6.807, 1.534, 18.033], [8.342, 5.852, 23.793], [10.092, 4.553, 23.422], [4.845, 1.969, 22.32], [4.845, 5.849, 23.789], [10.205, 5.581, 19.685], [8.311, 1.72, 20.161], [1.368, 2.907, 18.578], [8.087, 8.212, 18.368], [6.59, 9.802, 23.419], [6.595, 4.556, 23.42], [10.113, 1.456, 18.33], [6.605, 0.326, 19.693], [6.591, 8.329, 22.027], [8.437, 4.444, 19.846], [1.342, 1.967, 22.321], [0.621, 7.883, 15.895], [1.341, 8.658, 23.842], [8.34, 0.6, 23.796], [6.725, 1.349, 15.803], [10.069, 0.12, 19.795], [10.09, 9.803, 23.42], [3.093, 3.078, 22.035], [10.093, 3.079, 22.034], [8.339, 8.658, 23.839], [4.846, 3.409, 23.846], [1.583, 3.88, 14.163], [2.474, 7.21, 13.908], [4.759, 1.984, 16.497], [4.732, 6.963, 20.226], [4.839, 0.6, 23.792], [10.092, 8.329, 22.03], [3.092, 8.33, 22.03], [1.338, 4.378, 20.004], [8.342, 7.217, 22.314], [3.029, 5.62, 19.68], [1.332, 10.142, 16.728], [4.841, 7.217, 22.315], [3.094, 4.553, 23.422], [1.345, 1.628, 20.226], [1.343, 5.848, 23.79], [8.275, 9.667, 19.978], [6.619, 5.461, 19.675], [9.87, 9.348, 18.059], [3.028, 1.603, 18.332], [1.442, 8.456, 17.9], [10.208, 4.029, 18.032], [8.343, 3.41, 23.846], [6.627, 4.014, 18.133], [10.09, 5.8, 21.834], [3.062, 4.1, 18.172], [8.342, 1.966, 22.321], [1.408, 9.597, 19.641], [1.342, 3.407, 23.849], [3.085, 0.551, 21.835], [4.917, 1.732, 20.07], [3.092, 5.802, 21.835], [10.088, 0.551, 21.836], [3.108, 0.234, 19.782], [4.842, 8.657, 23.843], [6.59, 0.551, 21.835], [8.415, 2.918, 18.439], [4.818, 9.658, 20.078], [1.339, 0.598, 23.794], [6.594, 5.801, 21.832], [6.595, 3.08, 22.032], [3.091, 9.804, 23.42], [8.023, 10.362, 16.058], [9.846, 0.406, 16.419], [0.056, 6.727, 17.982], [2.942, 0.824, 16.389], [5.577, 0.128, 14.688], [0.677, 3.767, 12.472], [1.367, 2.242, 16.437], [6.463, 9.393, 18.18], [6.035, 6.605, 12.511], [1.326, 6.896, 20.212], [5.492, 3.489, 12.415], [4.838, 4.486, 19.878], [8.52, 7.42, 16.58], [10.017, 5.453, 15.6], [3.778, 1.602, 13.297], [3.043, 7.09, 18.177], [4.218, 6.789, 13.185], [4.814, 8.192, 18.618], [1.274, 8.723, 13.97], [0.04, 3.578, 15.455], [9.937, 0.829, 12.674], [7.086, 2.465, 14.179]]}, "structure_after_r2SCAN": {"cell_angstrom": [10.5, 10.5, 29.0], "elements": "O O O O O O O O O O Si O O Si O Si O Si Si Si O O Si O Si Si O O O O O O O O O Si Si Si Si O O O O Si Si Si Si O O O O O O Si O Si Si Si O Si Si O O O Si O O O O O O O Hf O O Hf O O O Hf Hf O Hf O Hf Hf Hf Hf O Hf O O Hf O O O Hf Hf Hf O O O O O O O O O O O O Hf Hf O Hf Hf O O O Hf O O Hf O O O O O Hf O O O O O O Hf O O Hf O O O O Hf O Zr O Zr O Zr O O O O O O O O O O Hg Zr Zr Zr Hg O", "tags": "0000001010011001100101110011100000010111111100110101001010111010101111111112112222111122112121221122222111122212112212111111212121221221221122221111111111111111111111", "positions_angstrom": [[5.554, 1.892, 6.127], [6.562, 4.452, 5.619], [10.26, 9.547, 7.564], [0.335, 1.472, 8.683], [4.855, 10.169, 7.492], [3.696, 0.195, 5.151], [9.711, 2.98, 13.589], [0.95, 10.071, 5.238], [2.199, 6.678, 8.401], [6.982, 8.707, 7.592], [5.445, 3.518, 6.421], [4.703, 9.774, 12.21], [4.871, 1.52, 10.868], [2.313, 3.588, 6.055], [0.058, 5.784, 7.83], [3.526, 6.834, 9.295], [10.528, 5.545, 12.332], [0.138, 5.9, 6.216], [1.889, 1.726, 8.287], [4.402, 0.026, 13.628], [4.656, 7.613, 8.397], [0.194, 6.981, 10.208], [9.914, 6.653, 16.218], [8.015, 3.421, 9.314], [2.177, 0.62, 5.611], [10.296, 10.442, 8.893], [8.413, 6.842, 11.358], [3.264, 10.197, 9.975], [0.011, 10.465, 14.317], [8.821, 9.131, 5.534], [3.919, 3.954, 5.963], [5.776, 3.847, 8.011], [0.394, 7.495, 5.866], [2.238, 0.575, 7.219], [6.264, 9.827, 5.351], [4.699, 10.419, 10.72], [7.304, 8.705, 5.979], [4.308, 2.507, 12.046], [0.9, 6.028, 9.145], [1.927, 9.636, 12.189], [8.844, 0.576, 9.536], [6.533, 5.52, 10.134], [2.949, 7.75, 10.534], [2.815, 3.924, 10.02], [7.601, 5.665, 6.061], [6.919, 4.729, 8.815], [8.598, 2.138, 10.214], [3.166, 9.977, 14.542], [7.612, 5.646, 7.684], [3.808, 5.217, 9.689], [9.173, 5.46, 5.615], [10.337, 8.117, 12.685], [2.057, 3.175, 7.602], [10.387, 9.056, 6.022], [0.762, 9.606, 9.88], [5.102, 0.3, 6.007], [7.172, 5.853, 11.634], [5.566, 8.991, 8.357], [1.327, 4.619, 9.946], [2.15, 9.234, 10.68], [7.076, 3.07, 12.648], [7.103, 7.134, 5.524], [3.41, 9.484, 17.698], [1.957, 2.213, 5.188], [9.982, 6.917, 11.706], [1.336, 4.87, 5.705], [5.795, 9.616, 9.832], [7.783, 4.495, 12.302], [3.033, 3.51, 11.617], [7.581, 1.975, 11.505], [2.774, 2.329, 9.551], [10.053, 2.367, 11.01], [4.809, 2.808, 18.25], [6.38, 6.708, 18.094], [8.403, 6.784, 19.814], [1.315, 7.027, 22.141], [8.796, 2.197, 16.197], [6.762, 1.378, 17.892], [8.314, 5.662, 23.617], [10.065, 4.362, 23.246], [4.817, 1.778, 22.144], [4.817, 5.659, 23.613], [10.162, 5.411, 19.511], [8.281, 1.531, 19.995], [1.338, 2.737, 18.439], [8.043, 8.056, 18.18], [6.563, 9.611, 23.243], [6.568, 4.366, 23.244], [10.083, 1.278, 18.179], [6.57, 0.139, 19.534], [6.563, 8.139, 21.851], [8.404, 4.264, 19.684], [1.314, 1.777, 22.145], [0.583, 7.665, 15.715], [1.314, 8.467, 23.666], [8.313, 0.409, 23.62], [6.754, 1.222, 15.69], [10.046, -0.069, 19.633], [10.063, 9.613, 23.244], [3.066, 2.888, 21.86], [10.065, 2.889, 21.858], [8.312, 8.468, 23.663], [4.818, 3.219, 23.67], [1.536, 3.756, 14.124], [2.52, 7.212, 13.768], [4.734, 1.788, 16.337], [4.713, 6.768, 20.036], [4.811, 0.409, 23.616], [10.065, 8.138, 21.854], [3.065, 8.14, 21.854], [1.302, 4.207, 19.841], [8.314, 7.027, 22.139], [3.001, 5.44, 19.504], [1.334, 9.874, 16.448], [4.814, 7.027, 22.139], [3.066, 4.362, 23.246], [1.312, 1.44, 20.058], [1.316, 5.658, 23.614], [8.244, 9.484, 19.784], [6.585, 5.296, 19.502], [9.874, 9.171, 17.893], [3.002, 1.45, 18.2], [1.402, 8.248, 17.74], [10.178, 3.853, 17.861], [8.316, 3.22, 23.67], [6.594, 3.854, 17.968], [10.062, 5.61, 21.658], [3.028, 3.93, 18.006], [8.315, 1.776, 22.146], [1.389, 9.426, 19.451], [1.314, 3.216, 23.674], [3.057, 0.361, 21.659], [4.889, 1.538, 19.901], [3.065, 5.612, 21.66], [10.06, 0.36, 21.661], [3.09, 0.047, 19.622], [4.814, 8.467, 23.667], [6.562, 0.361, 21.66], [8.376, 2.745, 18.298], [4.791, 9.458, 19.92], [1.312, 0.408, 23.618], [6.566, 5.611, 21.656], [6.568, 2.889, 21.857], [3.063, 9.614, 23.244], [8.045, 10.218, 15.944], [9.864, 0.24, 16.289], [0.0, 6.544, 17.794], [2.922, 0.671, 16.284], [5.709, -0.024, 14.524], [0.637, 3.75, 12.43], [1.303, 2.022, 16.315], [6.418, 9.239, 17.995], [6.132, 6.62, 12.532], [1.29, 6.729, 20.013], [5.508, 3.506, 12.342], [4.807, 4.295, 19.711], [8.473, 7.304, 16.386], [9.876, 5.281, 15.433], [3.871, 1.558, 13.268], [3.015, 6.912, 18.002], [4.294, 6.817, 13.124], [4.787, 8.021, 18.436], [1.32, 8.711, 13.966], [-0.036, 3.423, 15.38], [10.009, 0.789, 12.53], [7.048, 2.42, 14.1]]}, "run_times": ["melt and quench of 2 cells with the learned potential PET-MAD, 64 runs (166 atoms): 2,075 to 6,027 s each on 4 vCPUs (AMD EPYC, Intel Xeon).", "r²SCAN relaxation, 120 runs (166 atoms): 161 to 1,134 s each on 16 vCPUs (AMD EPYC, Intel Xeon).", "HSE06 single point, 3 runs (166 atoms): 475 to 554 s each on 16 vCPUs (AMD EPYC)."]}